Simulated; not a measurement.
{"formula": "FeSn2", "space_group": "C2/m", "property": "orbital make-up of the electronic states", "method": {"name": "r²SCAN, with Löwdin's projections of the states", "program": "our DFT code", "known_error": "In our tests on 61 crystals, our DFT code and VASP agreed within 0.05 eV on a centre and 1 point on a share nine times in ten, but another choice of orbitals often changes a share by 10 to 60% of itself, and typically moves a centre by 0.1 eV, or by 0.3 for an early metal's d and 0.7 for a metal's p."}, "notes": ["Our DFT code projects the states on free atoms' orbitals, made orthogonal by Löwdin's method, and our own script averages over energy, so counts and shares are approximate.", "A shell's centre is the mean energy of the middle 80% of its filled states, over all its element's atoms, and its marks are the means around their 10% and 90% points. Its count includes its share of the bonds, so a formally empty shell has one too.", "Energies are from the Fermi level, and states are counted down to −12 eV, or −17 for Sn 5s and Sn 5p. A shell may have gaps between its marks, so its centre is a mean and needn't be a level. Weight in a distant band can pull a mark far out, and the centre too.", "Densities of states are of both spins, and are converged to about 5%, except beside narrow peaks and in dips. Those at the Fermi level are averaged over about 0.1 eV, so beside a steep edge they take in its tail.", "The rest of the states lies in shells that aren't named, such as most elements' outer s, or in no orbital, as between the atoms. Most metals' empty p shells aren't projected on, so their neighbours' counts and shares take in part of that weight.", "These states are calculated without spin–orbit coupling, which would split Sn 5p.", "The remaining notes are on the crystal's structure and ground state.", "r²SCAN puts the magnetic metals Cr, Fe and Co too low in energy beside many of their compounds, so one that has been made can seem unstable, most of all where that element is among its competing phases. r²SCAN puts grey tin, the reference for Sn, about 0.1 eV per atom too far below white tin, the metal (against the real difference in Mehl et al., arXiv:2010.07168). So a metal's formation energy can be about 0.1 eV too high for each Sn atom, as our fit to measured intermetallics also finds, with a wide scatter. That changes its energy above the hull only where elemental Sn is a competing phase.", "r²SCAN can give a metal moments that are too large, or that the real one lacks, and can choose the wrong order."], "caution": "The crystal's structure or ground state is in some doubt; see the notes after the results.", "values": {"filled_shells": {"Fe 3d": {"electrons_per_atom": 6.8, "centre_eV": -2.56, "lower_mark_eV": -4.3, "upper_mark_eV": -0.8}, "Sn 5s": {"electrons_per_atom": 1.6, "centre_eV": -7.04, "lower_mark_eV": -10.0, "upper_mark_eV": -2.3}, "Sn 5p": {"electrons_per_atom": 2.6, "centre_eV": -3.23, "lower_mark_eV": -8.0, "upper_mark_eV": -0.7}}, "states_at_the_fermi_level_per_eV_per_atom": 0.52, "mean_states_per_eV_per_atom_in_ranges_from_the_fermi_level": {"−1.5 to 0 eV": 0.72, "−0.3 to 0 eV": 0.54, "0 to 0.3 eV": 0.5, "0 to 1.5 eV": 0.62}, "shares_at_the_fermi_level_percent": {"Sn 5p": 43, "Fe 3d": 43, "Sn 5s": 8, "the rest": 5}, "states_at_the_fermi_level_per_eV_per_atom_of_its_element": {"Fe 3d": 0.68, "Sn 5s": 0.062, "Sn 5p": 0.34}}, "structure": {"cell": {"a": 12.74, "b": 4.055, "c": 5.127, "beta": 104.76}, "sites": [["Fe", "4i", 0.2184, 0, 0.3733], ["Sn", "4i", 0.1643, 0, 0.8366], ["Sn", "4i", 0.4308, 0, 0.7009]], "relaxed_in": "r²SCAN", "starting_structure": "a calculated one from the Alexandria database"}, "ground_state": {"method": "r²SCAN", "program": "our DFT code", "energy_above_hull_meV_per_atom": 196, "magnetic_order": "ferromagnetic", "kind_of_order_is_decided_in_this_method": false}, "notes_on_the_results": {"notes": ["Within 1.5 eV of the Fermi level the density of states, per eV and atom and averaged over about 0.1 eV, is highest (0.93) at the lower end of that range. Within 1.5 eV of the Fermi level it is lowest (0.48) at +0.35 eV.", "The remaining notes are on the crystal's structure and ground state.", "Another structure of this formula, a measured one (COD 8102963) in space group I4/mcm, lies 71 meV per atom below the crystal.", "The magnetic order is undecided, since the lowest states are too close to rank with confidence."]}, "run_times": {"this_property": ["Our DFT code, r²SCAN single point with density of states (6 atoms, 567 k-points, 3,757-point k-mesh for the density of states, spin-polarised): 1.7 min on 16 vCPUs (AMD EPYC)."]}}